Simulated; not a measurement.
{"material": "amorphous Ti₀.₉Zr₀.₁O₂ on 4H-SiC", "family": "amorphous insulators on GaN and silicon carbide", "design": {"channel": "4H-SiC", "host": "Ti", "guest": "Zr", "share": 0.1, "nitrogen": 0}, "what": "one cell of amorphous Ti₀.₉Zr₀.₁O₂", "formula": "Ti31Zr3O68", "method": "Quenched from the melt with the learned potential PET-MAD, which also gave the vibrations, and relaxed with its cell in r²SCAN (our DFT code). The gap with vibrations is from one snapshot, so its difference from the gap at rest is noisy. A gap is at Γ. It passes over one filled level for every 20 anions, and up to as many empty ones that are spread over fewer than ten atoms. Our DFT code is version 0.2.0, and VASP is version 6.6.1, in our patched build r10. PET-MAD gives forces in two ways, as the gradient of its energy and by a quicker direct prediction, which needn't agree with it. This cell was quenched with the gradient, and the glasses in the method's own check against measurements with the direct forces. The optical permittivity is from r²SCAN in VASP.", "check_against_measurements": {"summary": "Barriers for holes were compared with 18 photoemission values from three groups, mostly of simple oxides on GaN. A change of insulator within one group's values was 0.63 eV off, against 1.03 eV for predicting no change, but among the metal oxides alone it was hardly better than predicting no change. Barriers for electrons failed the same check (1.6 eV off, no better than no change), and oxynitrides, the interface's own dipole and the other properties are unchecked.", "properties": {"barrier for holes": {"bar": "missed, with an error in a change of 0.63 eV, where 0.5 was allowed and predicting no change gives 1.03", "least_change_taken_as_resolved": "0.65 eV"}}, "failed": {"barrier for electrons": "an error in a change of 1.63 eV, against a bar of 0.50 and 1.60 for predicting no change"}}, "known_limit": "Against 12 measured cases on GaN and SiC, ten of this method's conduction edges were within about 0.8 eV, as often high as low. MgO's was about 3 eV too low, and that of an oxide of Al and Ti 1.5 eV too high. So a change in the barrier for electrons between insulators was no better than predicting none.", "caveats": ["By our own rule, a cell is partly crystallised if its cations' strongest Bragg peak is over half a perfect crystal's. Glassy ones have 0.15 to 0.4 of it, and some lie between.", "The hybrid's gaps of these glasses can miss those of real films by about 2 eV either way. Silica's is 9.9 eV against a measured 8.9 (Afanas'ev and Stesmans, 2000), and MgO's barriers on GaN are 2.3 eV for holes and 0.1 for electrons, against a measured 1.2 and 2.8 (Supardan and colleagues, 2019)."], "quench_ps": 13.8, "partly_crystallised": false, "density_g_cm3": 3.627, "optical_permittivity_zz": 5.028, "gap_ev": {"r2scan": 3.161, "hse06": 4.333, "dielectric_dependent_pbe0": 4.611, "dielectric_dependent_pbe0_with_vibrations": 4.623}, "cations": {"Ti": {"anions_around": 5.29, "median_bond_angstrom": 1.913}, "Zr": {"anions_around": 6.667, "median_bond_angstrom": 2.158}}, "largest_force_left_ev_angstrom": 0.04, "structure_from_learned_potential": {"lattice_angstrom": [[10.998, 0.0, 0.0], [0.0, 10.998, 0.0], [0.0, 0.0, 10.998]], "sites_fractional": [["Ti", 0.3444, 0.4216, 0.2181], ["Ti", 0.1395, 0.2309, 0.256], ["O", 0.2081, 0.7824, 0.4912], ["O", 0.748, 0.4621, 0.7094], ["Ti", 0.4159, 0.4745, 0.9116], ["O", 0.8817, 0.6707, 0.4464], ["O", 0.7347, 0.4508, 0.1784], ["Ti", 0.6869, 0.9369, 0.9458], ["O", 0.3364, 0.6125, 0.8961], ["O", 0.4269, 0.0902, 0.083], ["Ti", 0.0957, 0.4695, 0.5866], ["O", 0.9675, 0.5666, 0.673], ["O", 0.7632, 0.6906, 0.6642], ["Zr", 0.9186, 0.7924, 0.3154], ["Ti", 0.5516, 0.667, 0.4187], ["Ti", 0.1466, 0.9705, 0.7638], ["O", 0.6992, 0.0494, 0.0796], ["O", 0.2865, 0.5701, 0.2237], ["O", 0.6404, 0.3243, 0.9667], ["O", 0.4688, 0.2639, 0.485], ["Ti", 0.5982, 0.4025, 0.105], ["O", 0.543, 0.9701, 0.6551], ["O", 0.7972, 0.94, 0.3007], ["O", 0.3094, 0.3637, 0.843], ["O", 0.5296, 0.9523, 0.9051], ["O", 0.3891, 0.6804, 0.4133], ["O", 0.6589, 0.5647, 0.5119], ["O", 0.8366, 0.695, 0.1847], ["Ti", 0.2159, 0.9452, 0.4323], ["O", 0.2014, 0.3461, 0.1302], ["Ti", 0.5126, 0.1321, 0.6006], ["Ti", 0.5513, 0.7168, 0.1013], ["O", 0.6338, 0.1053, 0.4787], ["Ti", 0.6696, 0.9597, 0.4088], ["Ti", 0.9603, 0.1611, 0.8535], ["O", 0.9979, 0.3135, 0.951], ["O", 0.0484, 0.1404, 0.1579], ["O", 0.6759, 0.7962, 0.0253], ["O", 0.1145, 0.8127, 0.8003], ["Ti", 0.4538, 0.8786, 0.7574], ["Ti", 0.1754, 0.6703, 0.8692], ["O", 0.7573, 0.9148, 0.7998], ["O", 0.8341, 0.2694, 0.7995], ["O", 0.5437, 0.4689, 0.799], ["Ti", 0.9632, 0.009, 0.5597], ["O", 0.0221, 0.9264, 0.4233], ["O", 0.9737, 0.0284, 0.7392], ["O", 0.3477, 0.1741, 0.6583], ["O", 0.0829, 0.5333, 0.9051], ["O", 0.207, 0.3219, 0.5629], ["Ti", 0.2255, 0.2691, 0.7372], ["O", 0.1606, 0.7276, 0.0233], ["Ti", 0.5636, 0.0918, 0.1689], ["Ti", 0.2202, 0.6748, 0.3462], ["O", 0.4201, 0.3909, 0.0691], ["O", 0.2093, 0.9669, 0.0535], ["Ti", 0.1416, 0.8431, 0.1408], ["O", 0.6147, 0.8136, 0.484], ["O", 0.8072, 0.9326, 0.5537], ["Ti", 0.8371, 0.5595, 0.5507], ["O", 0.148, 0.9889, 0.6031], ["O", 0.3554, 0.0354, 0.4752], ["O", 0.9439, 0.4309, 0.5048], ["O", 0.4595, 0.5915, 0.6075], ["O", 0.1842, 0.5556, 0.461], ["O", 0.5857, 0.25, 0.2198], ["O", 0.929, 0.1606, 0.5171], ["Ti", 0.3641, 0.9583, 0.004], ["Ti", 0.0873, 0.4197, 0.0345], ["Ti", 0.8862, 0.2772, 0.4056], ["O", 0.1432, 0.1464, 0.8257], ["O", 0.8349, 0.5369, 0.9456], ["O", 0.7304, 0.3495, 0.4329], ["O", 0.5931, 0.2183, 0.7159], ["O", 0.5039, 0.4495, 0.2995], ["O", 0.5853, 0.6972, 0.2614], ["O", 0.3144, 0.9598, 0.8366], ["O", 0.0718, 0.3605, 0.7256], ["O", 0.3023, 0.2942, 0.3254], ["O", 0.8335, 0.1852, 0.2797], ["Ti", 0.8464, 0.5535, 0.1096], ["Ti", 0.2961, 0.2034, 0.4743], ["Ti", 0.5827, 0.3219, 0.3762], ["Zr", 0.8874, 0.0596, 0.1601], ["O", 0.08, 0.7121, 0.265], ["O", 0.8972, 0.0722, 0.9683], ["O", 0.2014, 0.5801, 0.6888], ["O", 0.0295, 0.3199, 0.3274], ["O", 0.5544, 0.5622, 0.0364], ["O", 0.9939, 0.49, 0.1443], ["Ti", 0.7071, 0.8427, 0.6604], ["Ti", 0.671, 0.3331, 0.7999], ["O", 0.4202, 0.8136, 0.0708], ["O", 0.9861, 0.9, 0.1604], ["Ti", 0.6041, 0.5899, 0.6852], ["O", 0.2438, 0.867, 0.2813], ["Ti", 0.3026, 0.6626, 0.5848], ["Zr", 0.9232, 0.4504, 0.8109], ["O", 0.5556, 0.9822, 0.2865], ["O", 0.5678, 0.7496, 0.7524], ["O", 0.3405, 0.7909, 0.6802], ["O", 0.1706, 0.1188, 0.386]]}, "structure_after_r2scan": {"lattice_angstrom": [[11.057, -0.229, -0.105], [-0.229, 10.688, -0.13], [-0.105, -0.13, 11.03]], "sites_fractional": [["Ti", 0.3429, 0.4356, 0.2169], ["Ti", 0.1441, 0.2307, 0.2478], ["O", 0.2393, 0.7953, 0.5115], ["O", 0.7332, 0.4408, 0.6974], ["Ti", 0.4146, 0.4703, 0.9205], ["O", 0.8488, 0.6454, 0.4269], ["O", 0.7457, 0.4575, 0.182], ["Ti", 0.701, 0.9557, 0.93], ["O", 0.3303, 0.6025, 0.9211], ["O", 0.4476, 0.1082, 0.0871], ["Ti", 0.0887, 0.4652, 0.5855], ["O", 0.9505, 0.5547, 0.6613], ["O", 0.7515, 0.6671, 0.6486], ["Zr", 0.9184, 0.7836, 0.3204], ["Ti", 0.5467, 0.6555, 0.3911], ["Ti", 0.1533, 0.9752, 0.7671], ["O", 0.7014, 0.0608, 0.0795], ["O", 0.2871, 0.5875, 0.2282], ["O", 0.6365, 0.3166, 0.9784], ["O", 0.4855, 0.2741, 0.4863], ["Ti", 0.6038, 0.4099, 0.1099], ["O", 0.4931, 0.9551, 0.6497], ["O", 0.8039, 0.9338, 0.2976], ["O", 0.2946, 0.3631, 0.852], ["O", 0.5379, 0.9652, 0.8985], ["O", 0.397, 0.6727, 0.4291], ["O", 0.6215, 0.5366, 0.4997], ["O", 0.8429, 0.7009, 0.1699], ["Ti", 0.2225, 0.9505, 0.4419], ["O", 0.2043, 0.3531, 0.1286], ["Ti", 0.5056, 0.1178, 0.5923], ["Ti", 0.5691, 0.7333, 0.0888], ["O", 0.6416, 0.08, 0.5066], ["Ti", 0.674, 0.9504, 0.4037], ["Ti", 0.9529, 0.1538, 0.8504], ["O", 0.9984, 0.3102, 0.9469], ["O", 0.0438, 0.1428, 0.148], ["O", 0.6929, 0.8112, 0.0061], ["O", 0.1023, 0.8182, 0.8023], ["Ti", 0.4528, 0.8689, 0.7751], ["Ti", 0.1834, 0.6794, 0.8594], ["O", 0.7444, 0.9232, 0.7748], ["O", 0.8257, 0.2575, 0.8042], ["O", 0.5444, 0.4608, 0.8103], ["Ti", 0.9684, 0.003, 0.5568], ["O", 0.0379, 0.9146, 0.4263], ["O", 0.9704, 0.0278, 0.7293], ["O", 0.3421, 0.1911, 0.6566], ["O", 0.0768, 0.5398, 0.8962], ["O", 0.204, 0.3308, 0.5616], ["Ti", 0.2179, 0.2688, 0.7353], ["O", 0.1622, 0.7375, 0.0198], ["Ti", 0.5821, 0.1174, 0.1774], ["Ti", 0.2247, 0.6846, 0.3548], ["O", 0.4237, 0.3942, 0.0757], ["O", 0.2292, 0.977, 0.0856], ["Ti", 0.1452, 0.8407, 0.1476], ["O", 0.6153, 0.8072, 0.4832], ["O", 0.8228, 0.9069, 0.5397], ["Ti", 0.8188, 0.528, 0.5351], ["O", 0.1544, 0.0018, 0.606], ["O", 0.3676, 0.0541, 0.477], ["O", 0.9506, 0.4256, 0.4889], ["O", 0.4321, 0.5585, 0.6322], ["O", 0.1823, 0.5656, 0.4726], ["O", 0.5843, 0.2809, 0.2414], ["O", 0.9308, 0.1519, 0.5011], ["Ti", 0.3716, 0.9715, 0.0124], ["Ti", 0.0945, 0.4254, 0.0226], ["Ti", 0.8915, 0.2731, 0.3951], ["O", 0.1384, 0.1443, 0.833], ["O", 0.825, 0.5253, 0.9368], ["O", 0.7462, 0.361, 0.4384], ["O", 0.5794, 0.202, 0.7276], ["O", 0.5081, 0.4901, 0.297], ["O", 0.5905, 0.7315, 0.2508], ["O", 0.3132, 0.9672, 0.848], ["O", 0.0578, 0.3463, 0.7171], ["O", 0.3076, 0.3171, 0.3304], ["O", 0.8242, 0.1842, 0.2678], ["Ti", 0.8543, 0.5526, 0.099], ["Ti", 0.3024, 0.2226, 0.4753], ["Ti", 0.5864, 0.3713, 0.3974], ["Zr", 0.8844, 0.0501, 0.1544], ["O", 0.0803, 0.7069, 0.2759], ["O", 0.8832, 0.0506, 0.9575], ["O", 0.1849, 0.575, 0.6972], ["O", 0.0348, 0.3162, 0.3183], ["O", 0.5654, 0.5699, 0.0373], ["O", 0.0028, 0.4936, 0.1326], ["Ti", 0.7072, 0.8238, 0.6428], ["Ti", 0.6621, 0.3218, 0.8073], ["O", 0.4345, 0.8211, 0.056], ["O", 0.9945, 0.8986, 0.1669], ["Ti", 0.589, 0.5707, 0.6834], ["O", 0.2521, 0.8613, 0.2957], ["Ti", 0.3001, 0.6528, 0.6007], ["Zr", 0.9176, 0.4451, 0.8044], ["O", 0.5661, 0.9997, 0.2884], ["O", 0.565, 0.7389, 0.7391], ["O", 0.3216, 0.7564, 0.7409], ["O", 0.183, 0.1243, 0.3815]]}, "run_times": ["r²SCAN and HSE06 on the channel's crystal in our DFT code (8 atoms): 8 s on 16 vCPUs (Intel Xeon).", "melt and quench of the insulator on the channel with PET-MAD, 10 runs (276 atoms): 709 to 1,585 s each on 16 vCPUs (AMD EPYC, Intel Xeon).", "r²SCAN relaxation of the stack in our DFT code, 10 runs (372 atoms): 201 to 613 s each on 16 vCPUs (AMD EPYC, Intel Xeon).", "melt, quench and vibrations of the glass with PET-MAD, on its energy's gradient, 6 runs (102 atoms): 3,658 to 3,861 s each on 4 vCPUs (AMD EPYC).", "r²SCAN relaxation of the glass in our DFT code, 6 runs (102 atoms): 208 to 464 s each on 16 vCPUs (AMD EPYC, Intel Xeon).", "levels of the glass in our DFT code, once with HSE06 and twice with dielectric-dependent PBE0, 6 runs (102 atoms): 257 to 1,268 s each on 16 vCPUs (AMD EPYC, Intel Xeon)."]}